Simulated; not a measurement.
{"property": "formation energy and charge levels of a defect in a 2D semiconductor or insulator", "host": "monolayer SnO (litharge type)", "formula": "SnO", "defect": "As on a site of O", "symbol": "As_O", "series": ["Atoms on a site of O, in monolayer SnO, with what is put in changing", "Monolayers with As on the site of an anion, with the host changing"], "method": "Plane-wave PAW DFT in our DFT code, on a free-standing monolayer that repeats only in its plane, with no symmetry and no vibrations. r²SCAN+rVV10 made 73 rough relaxations in a cell of 64 sites at one k-point, from different sites, remade bonds, random moves and net spins, and from the lowest neutral shapes among 120 relaxations in a learned potential. The search had no starts from the learned potential PET-MAD. In 3,051 other cases its starts gave a neutral form over 0.1 eV (4% of a typical gap) below the other first starts' in 1.0%, and such a form of another defect in 2.4%. That test covered only neutral states. r²SCAN+rVV10 relaxed the lowest few at each charge in the main cell of 100 sites at Γ, and HSE06, which has no dispersion here, relaxed the lowest few of those, and each charge's shape at the next. r²SCAN+rVV10 also tried HSE06's lowest. rev-vdW-DF2 relaxed only r²SCAN+rVV10's lowest, or failing that HSE06's. Each of these three functionals has its own lattice, which is held. Forces were brought under 0.025 eV/Å. The charges from −2 to +2 were tried. The screened hybrid is a single point on HSE06's structure. It is r²SCAN with a share of exact exchange that follows the sheet's calculated screening, from 21% at short range to 100% at long range. Spin–orbit coupling is only in the values that name it, which are single points with any moment along the normal. Each listed charge's lowest state in the main cell was tested by our DFT code's search for lower electronic states. A charged cell is corrected to a lone defect by our own form of the dielectric-slab correction (after Komsa and others, Phys. Rev. X 4, 031044), with r²SCAN+rVV10's static polarisabilities and the far atoms' potentials.", "lab_check_and_known_error": "This kind missed its lab check for levels, sites and ionisation energies, and passed it for the type of doping. The levels were measured by tunnelling in Mo and W dichalcogenides on substrates, while these sheets are free, and are themselves uncertain by 0.1 to 0.35 eV. With spin–orbit shifts added, HSE06's one-electron levels missed 21 measured depths by 0.30 eV on average (14% of the gap, against a mark of 10%), mostly by being shallower, and ordered 87% of clearly different pairs rightly. Its charge transition levels missed 12 by 0.29 eV (15%), the screened hybrid's by 0.27 (14%), and both ordered only 55% rightly. HSE06 had the measured type of doping in 24 of 26 cases, and the site, shape or spin in 10 of 14, some of them measured on thicker crystals, and two hosts' ionisation energies missed by 3% on average. Before doubtful measurements were set aside those were 25 of 29, 10 of 15 and, for three hosts, 6%. No formation energy was checked against a measurement. In r²SCAN+rVV10, and mostly in Mo and W dichalcogenides, a cell about twice as large moved formation energies and levels by 0.02 eV on average (under 1% of the mean energy or gap), though a shallow carrier's can move by 0.2. In that functional VASP repeated 49 formation energies to 0.02 eV on average (0.7% of their mean size), and 99 levels to under 0.01 eV (0.3% of the gap). In 59 cases from across this kind, a search with three times the starts found an HSE06 state that was over 0.1 eV lower (4% of a typical gap) at 10 of 195 charges, by up to 0.85 eV, though at none in a Mo or W dichalcogenide.", "definitions": "A defect counts as named while its guests stay near their sites and no other atom leaves its own by most of a bond. Other defects of the same atoms, such as swaps, weren't searched in full. Charge transition levels are thermodynamic, between the lowest shapes and spins found at each charge, and include the weakly screened energy of charging a sheet in vacuum. Of the band gaps, only the screened hybrid's and G₀W₀'s have that energy too, so a level just beyond another method's edge (a negative depth) can be inside a free sheet's gap. The screened hybrid's depths can be a few tenths of an eV too large, as its gap is mostly wider than G₀W₀'s and lacks spin–orbit coupling. A substrate or a dielectric would narrow the gap, and make donors and acceptors shallower. A carrier spreads over the cell if its mean weight on the outer half of the atoms is over 60% of that on all. A charge that is only such a carrier isn't counted, and a method that doesn't hold a charge has no value for its levels. A defect that is positive at mid-gap acts as a donor, and one that is negative as an acceptor, while a neutral one may still be a deep trap. There two charges are given where a level lies within 0.1 eV, and a neutral defect's spread carrier counts as given up. The screening length is 2π times the in-plane polarisability. One-electron levels are Kohn–Sham eigenvalues above that method's valence band, aligned by the far atoms with no charge correction. They're among the ten bands on either side of the last filled one, less those that spread over the cell. Without spin or spin–orbit coupling each holds two electrons. HSE06's solid reservoirs have r²SCAN+rVV10's cells, which are scaled to its own minimum unless they hold layers, chains or molecules. In a limit that is rich in one of the host's elements, the monolayer sets the other's, and no further compound is considered. A method in which the monolayer is unstable against its elements has no such limits. Heights count from the bent sheet, and nearest atoms are in Å from the defect's middle, with z along the normal. Moments are Hirshfeld's. A small v is a vacancy.", "notes": ["The defects' structures include a slight distortion of the whole sheet.", "As_O(+2) bends or strains the whole cell, so its energy depends on the cell's size.", "As_O(+2) fits the model of its charge poorly, so its correction is less sure.", "As_O(+1) bends or strains the whole cell, so its energy depends on the cell's size.", "As_O(0) is counted, in r²SCAN+rVV10 and the runs that start from it, with another shape. There: One Sn lies 0.81 Å outwards and 0.60 Å sideways from a site of Sn, with 2 O at 2.07 and 2.15 Å and 1 As at 2.72 Å. One O lies 1.18 Å along the normal and 0.88 Å sideways from a site of O, with 3 Sn at 2.07, 2.10 and 2.16 Å. From it, that site's other neighbours are 3 O at 2.54, 2.69 and 3.15 Å and 1 Sn at 3.78 Å. One O lies 0.94 Å along the normal and 0.73 Å sideways from a site of O, with 3 Sn at 2.10 (×2) and 2.13 Å. From it, that site's other neighbours are 3 O at 2.57, 2.65 and 3.12 Å. One As lies 0.35 Å along the normal and 0.46 Å sideways from a site of O, with 4 Sn at 2.65, 2.71 (×2) and 2.72 Å. From it, that site's other neighbours are 2 O at 3.20 and 3.22 Å. Of the host's atoms, these have drawn apart: O–Sn from 2.21 to 2.80 Å. The sheet bends by 0.4 Å across the cell.", "In the screened hybrid the charge +2 isn't listed as stable, since it's the lowest only at Fermi levels where the perfect sheet itself traps carriers, or within 0.05 eV of those.", "In the screened hybrid the charge -2 isn't listed as stable, since it's the lowest only at Fermi levels where the perfect sheet itself traps carriers, or within 0.05 eV of those."], "host_values": {"lattice_constants_Å": {"HSE06": [3.778], "r²SCAN+rVV10": [3.755], "rev-vdW-DF2": [3.815]}, "bonds_in_HSE06_Å": {"Sn–O": [2.22]}, "band_gap_eV": {"HSE06": 3.99, "screened hybrid": 5.62, "r²SCAN+rVV10": 3.42, "rev-vdW-DF2": 3.05, "r²SCAN+rVV10 with spin–orbit coupling": 3.41, "G₀W₀ from r²SCAN, on HSE06's structure": 5.5}, "valence_band_from_the_vacuum_eV": {"HSE06": -6.1, "screened hybrid": -7.05, "r²SCAN+rVV10": -5.85, "rev-vdW-DF2": -5.58, "r²SCAN+rVV10 with spin–orbit coupling": -5.86}, "static_screening_length_in_r²SCAN+rVV10_Å": 35.6, "carriers_trapped_by_the_perfect_sheet": {"about": "In the same cells and methods, the sheet with no defect was searched for a pair of holes or of electrons that traps itself, from joined atoms and broken bonds, and in HSE06 for a single carrier, from a few distortions. A positive depth means that they are lower trapped than in the band, and a negative one that the state is metastable. No barrier to trapping was calculated, and none of this was checked against a measurement.", "states": [{"carriers": "an electron", "structure_in_HSE06": "Of the host's atoms, these have drawn apart: O–Sn from 2.22 to 3.40 Å (×2). The sheet bends by 0.2 Å across the cell. The largest moment is 0.62 μB, on Sn.", "transition": "(0/-1)", "below_the_conduction_band_eV": {"HSE06": 0.28, "screened hybrid": 0.99}}, {"carriers": "two electrons", "structure_in_HSE06": "Of the host's atoms, these have drawn together: Sn–Sn from 3.78 to 2.96 Å. Of the host's atoms, these have drawn apart: O–Sn from 2.22 to 3.37 Å (×2) and O–Sn from 2.22 to 3.41 Å (×2). The sheet bends by 0.2 Å across the cell.", "transition": "(0/-2)", "below_the_conduction_band_eV": {"HSE06": 0.14, "screened hybrid": 0.84, "r²SCAN+rVV10": -0.21}}, {"carriers": "a hole", "structure_in_HSE06": "No bond is made or broken. The largest moment is 0.52 μB, on Sn.", "transition": "(+1/0)", "above_the_valence_band_eV": {"HSE06": 0.01, "screened hybrid": 0.78}}, {"carriers": "two holes", "structure_in_HSE06": "One O lies 0.25 Å from the sheet's middle plane, with 1 O at 1.45 Å and 2 Sn at 2.18 and 2.20 Å. A site of O is empty, and around it Sn–Sn is 3.74, 3.85, 3.89, 4.02, 4.16 and 4.33 Å, against 3.54 and 3.78 Å in the perfect sheet. Of the host's atoms, these have drawn apart: O–Sn from 2.22 to 2.68 Å and O–Sn from 2.22 to 2.90 Å. The sheet bends by 0.3 Å across the cell.", "transition": "(+2/0)", "above_the_valence_band_eV": {"HSE06": -1.02, "screened hybrid": -0.39, "r²SCAN+rVV10": -1.55}}]}, "formation_energy_eV_per_formula_unit": {"HSE06": -2.35, "r²SCAN+rVV10": -2.63, "rev-vdW-DF2": -2.62}}, "formation_energy_when_neutral_eV": {"caution": "Some of these results are doubtful; see the notes after them.", "from solid As (R-3m) and O₂ gas": {"HSE06": 4.44, "r²SCAN+rVV10": 4.97, "rev-vdW-DF2": 4.8}, "on the two limits": "They are lower bounds, since a guest's own compounds with the host's elements may form first, which can raise them by several eV.", "Sn-rich, with As from solid As (R-3m)": {"HSE06": 2.09, "r²SCAN+rVV10": 2.34, "rev-vdW-DF2": 2.18}, "O-rich, with As from solid As (R-3m)": {"HSE06": 4.44, "r²SCAN+rVV10": 4.97, "rev-vdW-DF2": 4.8}, "notes_on_the_results": {"caution": ["At the charge 0, r²SCAN+rVV10 has another shape or spin than HSE06, and rev-vdW-DF2 starts from that."]}}, "charge_with_the_Fermi_level_at_mid_gap": {"HSE06": "-1", "screened hybrid": "-1", "r²SCAN+rVV10": "-1", "rev-vdW-DF2": "-1"}, "charges_stable_within_the_gap": {"HSE06": [1, 0, -1], "screened hybrid": [1, 0, -1]}, "charge_transition_levels": [{"transition": "(+2/+1)", "caution": "Some of these results are doubtful; see the notes after them.", "from_the_vacuum_eV": {"HSE06": -6.75, "screened hybrid": -6.89, "r²SCAN+rVV10": -6.86, "r²SCAN+rVV10 with spin–orbit coupling": -6.87}, "above_the_valence_band_eV": {"HSE06": -0.65, "screened hybrid": 0.16, "r²SCAN+rVV10": -1.0, "r²SCAN+rVV10 with spin–orbit coupling": -1.01}, "below_the_conduction_band_eV": {"HSE06": 4.64, "screened hybrid": 5.46, "r²SCAN+rVV10": 4.42, "r²SCAN+rVV10 with spin–orbit coupling": 4.41}, "notes_on_the_results": {"caution": ["In HSE06 and the screened hybrid the perfect sheet's own level for trapped holes is deeper than this one or within 0.2 eV of it, so in this step the defect holds them little better, if at all. At the charge +2 the carrier is lower when spread over the cell in r²SCAN+rVV10, where a higher state that holds it is counted. At the charge +2 the same atoms were 0.9 eV lower as another defect, in r²SCAN+rVV10's rough search, which isn't counted."]}}, {"transition": "(+1/0)", "caution": "Some of these results are doubtful; see the notes after them.", "from_the_vacuum_eV": {"HSE06": -5.27, "screened hybrid": -5.62, "r²SCAN+rVV10": -5.49, "rev-vdW-DF2": -5.25, "r²SCAN+rVV10 with spin–orbit coupling": -5.5}, "above_the_valence_band_eV": {"HSE06": 0.83, "screened hybrid": 1.43, "r²SCAN+rVV10": 0.37, "rev-vdW-DF2": 0.33, "r²SCAN+rVV10 with spin–orbit coupling": 0.36}, "below_the_conduction_band_eV": {"HSE06": 3.16, "screened hybrid": 4.19, "r²SCAN+rVV10": 3.05, "rev-vdW-DF2": 2.71, "r²SCAN+rVV10 with spin–orbit coupling": 3.04}, "notes_on_the_results": {"caution": ["At the charge 0, r²SCAN+rVV10 has another shape or spin than HSE06, and rev-vdW-DF2 starts from that."]}}, {"transition": "(0/-1)", "caution": "Some of these results are doubtful; see the notes after them.", "from_the_vacuum_eV": {"HSE06": -4.82, "screened hybrid": -4.91, "r²SCAN+rVV10": -4.87, "rev-vdW-DF2": -4.71, "r²SCAN+rVV10 with spin–orbit coupling": -4.88}, "above_the_valence_band_eV": {"HSE06": 1.28, "screened hybrid": 2.14, "r²SCAN+rVV10": 0.98, "rev-vdW-DF2": 0.87, "r²SCAN+rVV10 with spin–orbit coupling": 0.98}, "below_the_conduction_band_eV": {"HSE06": 2.71, "screened hybrid": 3.48, "r²SCAN+rVV10": 2.44, "rev-vdW-DF2": 2.18, "r²SCAN+rVV10 with spin–orbit coupling": 2.43}, "notes_on_the_results": {"caution": ["At the charge 0, r²SCAN+rVV10 has another shape or spin than HSE06, and rev-vdW-DF2 starts from that."]}}, {"transition": "(-1/-2)", "from_the_vacuum_eV": {"HSE06": -1.97, "screened hybrid": -2.13, "r²SCAN+rVV10": -2.0, "rev-vdW-DF2": -1.88, "r²SCAN+rVV10 with spin–orbit coupling": -2.02}, "above_the_valence_band_eV": {"HSE06": 4.13, "screened hybrid": 4.93, "r²SCAN+rVV10": 3.85, "rev-vdW-DF2": 3.7, "r²SCAN+rVV10 with spin–orbit coupling": 3.84}, "below_the_conduction_band_eV": {"HSE06": -0.14, "screened hybrid": 0.69, "r²SCAN+rVV10": -0.44, "rev-vdW-DF2": -0.65, "r²SCAN+rVV10 with spin–orbit coupling": -0.43}, "notes_on_the_results": {"caution": ["In HSE06 and the screened hybrid the perfect sheet's own level for trapped electrons is deeper than this one or within 0.2 eV of it, so in this step the defect holds them little better, if at all."]}}], "agreement_of_the_methods": "HSE06, r²SCAN+rVV10 and rev-vdW-DF2 agree on the sign of the formation energy from the elements, and span 0.53 eV, or 11% of the largest. HSE06, screened hybrid, r²SCAN+rVV10 and rev-vdW-DF2 agree on its charge at mid-gap. From the vacuum, the 3 functionals' (+2/+1) levels span 0.14 eV, or 4% of HSE06's gap. From the vacuum, the 4 functionals' (+1/0) levels span 0.37 eV, or 9% of HSE06's gap. From the vacuum, the 4 functionals' (0/-1) levels span 0.20 eV, or 5% of HSE06's gap. From the vacuum, the 4 functionals' (-1/-2) levels span 0.25 eV, or 6% of HSE06's gap.", "states": [{"charge": 2, "method": "HSE06", "net_spin_μB": 1, "structure": "One Sn lies 0.93 Å outwards and 0.59 Å sideways from a site of Sn, with 2 O at 2.10 and 2.15 Å and 1 As at 2.78 Å. One O lies 1.00 Å along the normal and 0.76 Å sideways from a site of O, with 3 Sn at 2.08, 2.10 and 2.12 Å. One O lies 0.76 Å along the normal and 0.72 Å sideways from a site of O, with 3 Sn at 1.96, 2.18 and 2.23 Å. From it, that site's other neighbours are 1 Sn at 3.58 Å. One O lies 1.21 Å along the normal and 0.88 Å sideways from a site of O, with 3 Sn at 2.07, 2.10 and 2.16 Å. From it, that site's other neighbours are 1 Sn at 3.85 Å. One As lies 0.45 Å along the normal and 0.57 Å sideways from a site of O, with 4 Sn at 2.50, 2.78 and 2.81 (×2) Å. Of the host's atoms, these have drawn apart: O–Sn from 2.22 to 3.00 Å. The sheet bends by 0.7 Å across the cell.", "largest_moments_μB": ["Sn 0.55", "O 0.14", "O 0.11", "O 0.05"], "Bader_charges_e": ["Sn +1.22", "O -1.34", "O -1.30", "O -1.31", "As -0.76"], "one_electron_levels_in_the_gap_eV": {"HSE06": ["2.50: up, empty, 51% on Sn, 25% on O, 24% on As", "3.17: up, empty, 69% on Sn, 25% on O, 6% on As", "3.40: up, empty, 72% on Sn, 22% on O, 5% on As", "3.53: up, empty, 69% on Sn, 29% on O", "3.59: up, empty, 69% on Sn, 25% on O, 6% on As", "3.88: up, empty, 70% on Sn, 29% on O", "1.30: down, empty, 63% on Sn, 37% on O", "2.50: down, empty, 51% on Sn, 25% on O, 24% on As", "3.19: down, empty, 69% on Sn, 25% on O, 6% on As", "3.41: down, empty, 72% on Sn, 22% on O, 5% on As", "3.54: down, empty, 69% on Sn, 30% on O", "3.61: down, empty, 69% on Sn, 24% on O, 7% on As"], "r²SCAN+rVV10 with spin–orbit coupling": ["0.60: empty", "1.74 (×2): empty", "2.57 (×2): empty", "2.81 (×2): empty", "2.90 (×2): empty", "3.03 (×2): empty", "3.30 (×2): empty"]}, "charge_correction_eV": 3.07, "nearest_atoms": ["Sn 0.06 1.96 2.01", "O 2.56 1.58 -1.25", "O -0.77 -4.28 0.44", "O -1.86 2.26 1.23", "As 0.18 0.02 0.03", "Sn 3.53 1.27 0.58", "Sn -0.15 -2.46 0.12", "Sn -1.60 3.21 -0.68", "O -3.48 0.03 -0.16", "Sn -3.82 1.58 1.11", "Sn 2.04 -0.26 -2.07", "Sn 1.98 3.62 -1.21", "O 0.46 3.29 0.38", "Sn -2.11 -4.67 -1.23", "O 1.45 -2.98 -0.93", "Sn -0.14 -6.31 1.13", "Sn -2.03 -0.27 -1.67", "O 1.44 -6.16 -0.33", "O 3.77 3.46 0.03", "O -2.10 -6.46 0.04", "O -3.86 3.29 -0.07", "O -2.00 -2.27 -0.84", "O 3.57 -0.89 -0.74", "Sn 1.89 -4.78 -1.91", "O -3.76 -4.25 0.02", "O -1.71 5.10 0.17", "O 5.43 1.16 -0.30", "Sn -3.51 -2.28 0.91"]}, {"charge": 1, "method": "HSE06", "net_spin_μB": 0, "structure": "One O lies 0.79 Å along the normal and 0.70 Å sideways from a site of O, with 3 Sn at 1.96, 2.18 and 2.22 Å. From it, that site's other neighbours are 1 Sn at 3.57 Å. One Sn lies 0.92 Å outwards and 0.64 Å sideways from a site of Sn, with 2 O at 2.05 and 2.15 Å and 1 As at 2.78 Å. One O lies 0.95 Å along the normal and 0.74 Å sideways from a site of O, with 3 Sn at 2.08 (×2) and 2.12 Å. One O lies 1.22 Å along the normal and 0.89 Å sideways from a site of O, with 3 Sn at 2.05, 2.10 and 2.18 Å. From it, that site's other neighbours are 1 Sn at 3.78 Å. One As lies 0.47 Å along the normal and 0.58 Å sideways from a site of O, with 4 Sn at 2.49, 2.78, 2.80 and 2.82 Å. Of the host's atoms, these have drawn apart: O–Sn from 2.22 to 2.96 Å. The sheet bends by 0.7 Å across the cell.", "Bader_charges_e": ["O -1.30", "Sn +1.20", "O -1.35", "O -1.34", "As -0.75"], "one_electron_levels_in_the_gap_eV": {"HSE06": ["0.05: filled, 59% on Sn, 29% on O, 12% on As", "2.54: empty, 51% on Sn, 25% on O, 24% on As", "3.23: empty, 70% on Sn, 25% on O, 6% on As", "3.48: empty, 71% on Sn, 25% on O, 5% on As", "3.56: empty, 70% on Sn, 28% on O", "3.65: empty, 69% on Sn, 24% on O, 7% on As"], "r²SCAN+rVV10 with spin–orbit coupling": ["1.77 (×2): empty", "2.64 (×2): empty", "2.87 (×2): empty", "2.95 (×2): empty", "3.10 (×2): empty"]}, "charge_correction_eV": 0.81, "nearest_atoms": ["O 4.44 0.75 -0.55", "Sn -1.86 -0.04 -2.09", "O -1.39 -2.56 1.17", "O -2.11 1.85 -1.35", "As 0.14 -0.20 -0.16", "Sn 2.61 0.14 -0.25", "Sn -2.99 1.76 0.55", "Sn -1.14 -3.59 -0.63", "Sn 0.45 -2.01 1.96", "O 0.18 3.52 -0.01", "O -3.14 -0.49 -0.43", "Sn -3.43 -1.95 1.17", "O 3.13 -1.45 0.82", "Sn -1.37 3.90 -1.49", "Sn 4.77 2.09 1.14", "Sn 0.37 2.08 1.49", "Sn 6.48 0.14 -1.19", "O 6.31 -1.44 0.29", "O -3.30 -3.80 -0.03", "O 6.61 2.07 -0.10", "O -3.11 3.89 -0.12", "O 2.43 1.99 0.71", "Sn 4.90 -1.87 1.84", "O 1.06 -3.59 0.70", "O 4.42 3.75 -0.10", "O -4.93 1.73 -0.22", "O -1.01 -5.47 0.32", "Sn -5.20 -0.16 -1.38"]}, {"charge": 0, "method": "HSE06", "net_spin_μB": 1, "structure": "One O lies 0.96 Å along the normal and 0.77 Å sideways from a site of O, with 3 Sn at 2.05, 2.10 and 2.15 Å. From it, that site's other neighbours are 1 Sn at 3.76 Å. One O lies 0.79 Å along the normal and 0.69 Å sideways from a site of O, with 3 Sn at 2.02, 2.11 and 2.17 Å. From it, that site's other neighbours are 1 Sn at 3.59 Å. One O lies 0.99 Å along the normal and 0.75 Å sideways from a site of O, with 3 Sn at 2.06, 2.09 and 2.14 Å. From it, that site's other neighbours are 1 Sn at 3.81 Å. One O lies 0.84 Å along the normal and 0.73 Å sideways from a site of O, with 3 Sn at 2.06, 2.10 and 2.14 Å. From it, that site's other neighbours are 1 Sn at 3.30 Å. One As lies 0.15 Å along the normal and 0.20 Å sideways from a site of O, with 4 Sn at 2.61 and 2.76 (×3) Å. The sheet bends by 0.2 Å across the cell.", "largest_moments_μB": ["Sn 0.39", "As 0.29", "Sn 0.07"], "Bader_charges_e": ["O -1.34", "O -1.34", "O -1.35", "O -1.35", "As -0.82"], "one_electron_levels_in_the_gap_eV": {"HSE06": ["0.05: up, filled, 56% on Sn, 31% on O, 13% on As", "0.24: up, filled, 57% on Sn, 26% on As, 17% on O", "3.42: up, empty, 70% on Sn, 26% on O", "3.57: up, empty, 69% on Sn, 25% on O, 6% on As", "3.61: up, empty, 70% on Sn, 25% on O, 6% on As", "3.79: up, empty, 72% on Sn, 25% on O", "3.94: up, empty, 70% on Sn, 29% on O", "0.10: down, filled, 51% on Sn, 24% on As, 24% on O", "0.20: down, filled, 55% on Sn, 25% on As, 20% on O", "1.32: down, empty, 56% on Sn, 28% on As, 16% on O", "3.48: down, empty, 70% on Sn, 27% on O", "3.61: down, empty, 70% on Sn, 24% on O, 6% on As", "3.66: down, empty, 70% on Sn, 25% on O, 5% on As", "3.82: down, empty, 72% on Sn, 27% on O", "3.96: down, empty, 70% on Sn, 29% on O"], "r²SCAN+rVV10 with spin–orbit coupling": ["0.04: filled", "0.10: filled", "0.31: filled", "1.11: empty", "2.84 (×2): empty", "3.05: empty", "3.09: empty", "3.17 (×2): empty"]}, "nearest_atoms": ["O 2.66 -1.83 -1.04", "O 1.82 2.61 0.69", "O -1.83 -2.60 1.04", "O -2.62 1.86 -0.96", "As 0.00 -0.17 -0.24", "Sn -1.74 -3.57 -0.81", "Sn 3.65 -1.72 0.80", "Sn -3.66 1.78 0.86", "Sn -0.07 2.06 1.12", "Sn 2.28 0.05 -1.78", "Sn 0.08 -2.16 1.68", "Sn -2.32 -0.03 -1.72", "Sn 1.86 3.77 -1.07", "Sn -3.88 -2.02 1.30", "Sn -2.18 3.92 -1.37", "Sn 2.05 -3.88 -1.26", "Sn 3.88 2.10 1.14", "O -0.55 3.70 0.00", "O 0.52 -3.65 0.23", "O -3.70 -0.47 -0.17", "O 3.72 0.54 -0.30", "O 3.87 3.89 -0.19", "O 3.82 -3.83 0.08", "O -3.85 -3.77 -0.06", "O -3.86 3.87 0.07", "O -1.63 -5.49 0.04", "O 5.56 -1.61 -0.08", "O 1.63 5.58 -0.05", "O -5.57 1.65 0.00"], "next_states_found": [{"higher_by_eV": {"HSE06": 0.02}, "net_spin_μB": 1, "structure": "One O lies 1.02 Å along the normal and 0.78 Å sideways from a site of O, with 3 Sn at 2.07, 2.09 and 2.15 Å. From it, that site's other neighbours are 1 Sn at 3.81 Å. One O lies 1.04 Å along the normal and 0.83 Å sideways from a site of O, with 3 Sn at 2.06, 2.10 and 2.15 Å. From it, that site's other neighbours are 1 Sn at 3.89 Å. One As lies 0.10 Å along the normal and 0.36 Å sideways from a site of O, with 4 Sn at 2.62, 2.72 and 2.75 (×2) Å. Of the host's atoms, these have drawn apart: O–Sn from 2.22 to 3.39 Å. The sheet bends by 0.3 Å across the cell."}, {"higher_by_eV": {"HSE06": 0.03}, "net_spin_μB": 1, "structure": "One O lies 0.89 Å along the normal and 0.75 Å sideways from a site of O, with 3 Sn at 2.04, 2.10 and 2.15 Å. From it, that site's other neighbours are 1 Sn at 3.65 Å. One O lies 0.88 Å along the normal and 0.76 Å sideways from a site of O, with 3 Sn at 2.04, 2.10 and 2.15 Å. From it, that site's other neighbours are 1 Sn at 3.62 Å. One O lies 0.90 Å along the normal and 0.76 Å sideways from a site of O, with 3 Sn at 2.05, 2.10 and 2.15 Å. From it, that site's other neighbours are 1 Sn at 3.64 Å. One O lies 0.89 Å along the normal and 0.75 Å sideways from a site of O, with 3 Sn at 2.05, 2.10 and 2.15 Å. From it, that site's other neighbours are 1 Sn at 3.63 Å. One As lies on a site of O, with 4 Sn at 2.71 Å. The sheet bends by 0.1 Å across the cell."}]}, {"charge": -1, "method": "HSE06", "net_spin_μB": 0, "structure": "One O lies 0.94 Å along the normal and 0.73 Å sideways from a site of O, with 3 Sn at 2.08 (×2) and 2.12 Å. From it, that site's other neighbours are 1 Sn at 3.70 Å. One O lies 0.94 Å along the normal and 0.73 Å sideways from a site of O, with 3 Sn at 2.08 (×2) and 2.12 Å. From it, that site's other neighbours are 1 Sn at 3.70 Å. One O lies 0.94 Å along the normal and 0.73 Å sideways from a site of O, with 3 Sn at 2.08 (×2) and 2.12 Å. From it, that site's other neighbours are 1 Sn at 3.70 Å. One O lies 0.94 Å along the normal and 0.73 Å sideways from a site of O, with 3 Sn at 2.08 (×2) and 2.12 Å. From it, that site's other neighbours are 1 Sn at 3.69 Å. One As lies on a site of O, with 4 Sn at 2.71 Å. The sheet bends by 0.2 Å across the cell.", "Bader_charges_e": ["O -1.35", "O -1.35", "O -1.35", "O -1.35", "As -1.01"], "one_electron_levels_in_the_gap_eV": {"HSE06": ["0.04: filled, 60% on Sn, 40% on O", "0.35 (×2): filled, 48% on Sn, 32% on As, 19% on O", "0.66: filled, 58% on Sn, 28% on As, 13% on O", "3.51: empty, 71% on Sn, 26% on O", "3.71 (×2): empty, 70% on Sn, 26% on O, 5% on As", "3.87: empty, 74% on Sn, 24% on O"], "r²SCAN+rVV10 with spin–orbit coupling": ["0.06 (×2): filled", "0.26 (×2): filled", "0.32 (×2): filled", "0.52 (×2): filled", "2.95 (×2): empty", "3.14 (×2): empty", "3.18 (×2): empty", "3.30 (×2): empty"]}, "charge_correction_eV": 0.69, "nearest_atoms": ["O 2.62 -1.86 -0.98", "O 1.86 2.62 0.98", "O -1.86 -2.62 0.98", "O -2.62 1.86 -0.98", "As 0.00 0.00 -0.01", "Sn 1.71 3.61 -0.85", "Sn 3.61 -1.71 0.85", "Sn -3.61 1.71 0.85", "Sn -1.71 -3.61 -0.85", "Sn 0.05 -2.14 1.66", "Sn 2.15 0.05 -1.66", "Sn -0.05 2.14 1.66", "Sn -2.14 -0.05 -1.67", "Sn 2.05 -3.88 -1.25", "Sn -3.88 -2.05 1.24", "Sn -2.05 3.88 -1.25", "Sn 3.88 2.04 1.25", "O 0.48 -3.69 0.20", "O -0.48 3.69 0.19", "O 3.69 0.48 -0.20", "O -3.69 -0.48 -0.20", "O 3.81 -3.87 0.09", "O -3.87 -3.81 -0.10", "O -3.81 3.87 0.09", "O 3.87 3.81 -0.09", "O 1.66 5.53 0.03", "O 5.53 -1.66 -0.03", "O -5.54 1.66 -0.04", "O -1.66 -5.53 0.03"]}, {"charge": -2, "method": "HSE06", "net_spin_μB": 1, "structure": "One O lies 0.87 Å along the normal and 0.83 Å sideways from a site of O, with 3 Sn at 2.09 (×2) and 2.13 Å. From it, that site's other neighbours are 1 Sn at 3.66 Å. One O lies 0.98 Å along the normal and 0.70 Å sideways from a site of O, with 3 Sn at 2.09 (×2) and 2.12 Å. From it, that site's other neighbours are 1 Sn at 3.74 Å. One O lies 0.83 Å along the normal and 0.62 Å sideways from a site of O, with 3 Sn at 2.08 (×2) and 2.13 Å. From it, that site's other neighbours are 1 Sn at 3.96 Å. One O lies 0.98 Å along the normal and 0.79 Å sideways from a site of O, with 3 Sn at 2.08 (×2) and 2.12 Å. From it, that site's other neighbours are 1 Sn at 3.78 Å. One As lies 0.17 Å along the normal and 0.07 Å sideways from a site of O, with 4 Sn at 2.69 (×2) and 2.71 (×2) Å. Of the host's atoms, these have drawn apart: O–Sn from 2.22 to 2.67 Å and O–Sn from 2.22 to 3.37 Å. The sheet bends by 0.2 Å across the cell.", "largest_moments_μB": ["Sn 0.62", "Sn 0.07"], "Bader_charges_e": ["O -1.35", "O -1.35", "O -1.35", "O -1.35", "As -1.00"], "one_electron_levels_in_the_gap_eV": {"HSE06": ["0.01: up, filled, 60% on Sn, 39% on O", "0.10: up, filled, 57% on Sn, 38% on O, 5% on As", "0.34: up, filled, 49% on Sn, 30% on As, 20% on O", "0.40: up, filled, 49% on Sn, 33% on As, 18% on O", "0.59: up, filled, 60% on Sn, 26% on As, 14% on O", "2.14: up, filled, 82% on Sn, 14% on O", "3.61: up, empty, 72% on Sn, 24% on O", "3.75: up, empty, 70% on Sn, 25% on O, 5% on As", "3.81: up, empty, 75% on Sn, 23% on O", "0.12: down, filled, 58% on Sn, 39% on O", "0.41: down, filled, 48% on Sn, 33% on As, 19% on O", "0.46: down, filled, 49% on Sn, 34% on As, 18% on O", "0.65: down, filled, 60% on Sn, 27% on As, 12% on O", "3.42: down, empty, 78% on Sn, 19% on O", "3.66: down, empty, 72% on Sn, 24% on O", "3.79: down, empty, 71% on Sn, 24% on O, 5% on As", "3.85: down, empty, 77% on Sn, 21% on O"], "r²SCAN+rVV10 with spin–orbit coupling": ["0.06 (×2): filled", "0.15 (×2): filled", "0.33: filled", "0.38 (×2): filled", "0.44: filled", "0.51: filled", "0.55: filled", "2.01: filled", "2.94: empty", "3.08: empty", "3.15: empty", "3.23: empty", "3.28 (×2): empty", "3.33: empty"]}, "charge_correction_eV": 2.89, "nearest_atoms": ["O 1.80 -2.71 0.90", "O 2.58 1.90 -0.99", "O -2.52 -1.95 -0.85", "O -1.84 2.68 1.07", "As 0.03 0.06 0.23", "Sn 3.52 1.72 0.87", "Sn -1.68 3.60 -0.79", "Sn -3.54 -1.84 0.97", "Sn 1.65 -3.66 -0.96", "Sn -2.03 -0.05 -1.53", "Sn 0.08 2.25 1.77", "Sn 2.05 -0.03 -1.58", "Sn 3.75 -2.03 1.28", "Sn 2.00 3.92 -1.24", "Sn -3.84 2.01 1.29", "Sn 0.19 -1.92 2.04", "Sn -2.21 -3.99 -1.37", "O -3.61 0.48 -0.18", "O 3.65 -0.44 -0.20", "O 0.46 3.77 0.23", "O -3.85 3.79 -0.04", "O 3.73 3.93 0.11", "O -3.91 -3.87 0.19", "O 4.06 -3.78 0.08", "O -0.34 -4.13 -0.44", "O 1.91 -5.59 -0.05", "O 5.46 1.74 0.02", "O -1.70 5.57 0.01", "O -5.51 -1.64 0.07"], "next_states_found": [{"higher_by_eV": {"HSE06": 0.09}, "net_spin_μB": 1, "structure": "One O lies 0.88 Å along the normal and 0.79 Å sideways from a site of O, with 3 Sn at 2.09 and 2.11 (×2) Å. From it, that site's other neighbours are 1 Sn at 3.87 Å. One O lies 0.53 Å along the normal and 0.87 Å sideways from a site of O, with 3 Sn at 2.09, 2.12 and 2.15 Å. From it, that site's other neighbours are 1 Sn at 3.36 Å. One O lies 0.88 Å along the normal and 0.64 Å sideways from a site of O, with 3 Sn at 2.08 (×2) and 2.12 Å. From it, that site's other neighbours are 1 Sn at 3.42 Å. One O lies 0.87 Å along the normal and 0.74 Å sideways from a site of O, with 3 Sn at 2.08 (×2) and 2.16 Å. From it, that site's other neighbours are 1 Sn at 3.94 Å. One O lies 0.95 Å along the normal and 0.72 Å sideways from a site of O, with 3 Sn at 2.08 (×2) and 2.11 Å. From it, that site's other neighbours are 1 Sn at 3.78 Å. One As lies 0.08 Å along the normal and 0.06 Å sideways from a site of O, with 4 Sn at 2.65, 2.71 (×2) and 2.73 Å. Of the host's atoms, these have drawn apart: O–Sn from 2.22 to 2.69 Å, O–Sn from 2.22 to 2.87 Å and O–Sn from 2.22 to 3.37 Å. The sheet bends by 0.2 Å across the cell."}]}], "lowest_neutral_shapes_of_the_search": [{"method": "r²SCAN+rVV10, roughly, in the small cell", "above_the_lowest_eV": 0.0, "net_spin_μB": 1, "structure": "One Sn lies 0.79 Å outwards and 0.58 Å sideways from a site of Sn, with 2 O at 2.07 and 2.15 Å and 1 As at 2.72 Å. One O lies 1.18 Å along the normal and 0.87 Å sideways from a site of O, with 3 Sn at 2.07, 2.09 and 2.17 Å. From it, that site's other neighbours are 3 O at 2.55, 2.71 and 3.14 Å and 1 Sn at 3.81 Å. One O lies 0.94 Å along the normal and 0.69 Å sideways from a site of O, with 3 Sn at 2.09 (×2) and 2.12 Å. From it, that site's other neighbours are 3 O at 2.57, 2.65 and 3.13 Å. One As lies 0.29 Å along the normal and 0.44 Å sideways from a site of O, with 4 Sn at 2.65 and 2.71 (×3) Å. From it, that site's other neighbours are 2 O at 3.20 and 3.22 Å. Of the host's atoms, these have drawn apart: O–Sn from 2.21 to 2.86 Å. The sheet bends by 0.3 Å across the cell."}, {"method": "r²SCAN+rVV10, roughly, in the small cell", "above_the_lowest_eV": 0.03, "net_spin_μB": 1, "structure": "One O lies 0.97 Å along the normal and 0.74 Å sideways from a site of O, with 3 Sn at 2.06, 2.10 and 2.15 Å. From it, that site's other neighbours are 3 O at 2.56, 2.69 and 3.06 Å and 1 Sn at 3.76 Å. One O lies 0.80 Å along the normal and 0.65 Å sideways from a site of O, with 3 Sn at 2.03, 2.11 and 2.17 Å. From it, that site's other neighbours are 3 O at 2.57, 2.67 and 2.96 Å and 1 Sn at 3.55 Å. One O lies 1.01 Å along the normal and 0.72 Å sideways from a site of O, with 3 Sn at 2.07, 2.09 and 2.15 Å. From it, that site's other neighbours are 3 O at 2.57, 2.69 and 3.06 Å and 1 Sn at 3.79 Å. One O lies 0.78 Å along the normal and 0.63 Å sideways from a site of O, with 3 Sn at 2.07, 2.09 and 2.16 Å. From it, that site's other neighbours are 3 O at 2.57, 2.69 and 2.86 Å and 1 Sn at 3.13 Å. One As lies 0.13 Å along the normal and 0.22 Å sideways from a site of O, with 4 Sn at 2.61, 2.74 (×2) and 2.75 Å. The sheet bends by 0.2 Å across the cell."}, {"method": "r²SCAN+rVV10, roughly, in the small cell", "above_the_lowest_eV": 0.05, "net_spin_μB": 1, "structure": "One O lies 0.89 Å along the normal and 0.70 Å sideways from a site of O, with 3 Sn at 2.05, 2.10 and 2.15 Å. From it, that site's other neighbours are 3 O at 2.56, 2.69 and 2.99 Å and 1 Sn at 3.58 Å. One O lies 0.89 Å along the normal and 0.73 Å sideways from a site of O, with 3 Sn at 2.05, 2.09 and 2.15 Å. From it, that site's other neighbours are 3 O at 2.55, 2.69 and 2.99 Å and 1 Sn at 3.60 Å. One O lies 0.91 Å along the normal and 0.72 Å sideways from a site of O, with 3 Sn at 2.05, 2.09 and 2.15 Å. From it, that site's other neighbours are 3 O at 2.55, 2.69 and 3.00 Å and 1 Sn at 3.59 Å. One O lies 0.92 Å along the normal and 0.72 Å sideways from a site of O, with 3 Sn at 2.05, 2.10 and 2.15 Å. From it, that site's other neighbours are 3 O at 2.56, 2.69 and 3.01 Å and 1 Sn at 3.65 Å. One As lies on a site of O, with 4 Sn at 2.70 (×2) and 2.71 (×2) Å."}], "run_times": ["r²SCAN+rVV10 single point in our DFT code (64 atoms): 26 s on 4 vCPUs (AMD EPYC).", "r²SCAN+rVV10 rough relaxations of the search, up to eight in turn, in our DFT code, 16 runs (64 atoms): 154 to 1,829 s each on 4 vCPUs (AMD EPYC 9755).", "relaxations with a learned potential, and not DFT (64 atoms): 11 s on one shared H100.", "r²SCAN+rVV10 single point in our DFT code, 7 runs (100 atoms): 32 to 143 s each on 16 vCPUs (AMD EPYC, AMD EPYC 9755, Intel Xeon 6975P-C).", "r²SCAN+rVV10 relaxation in our DFT code, 9 runs (100 atoms): 94 to 583 s each on 16 vCPUs (AMD EPYC 9755, Intel Xeon 6975P-C).", "HSE06 single point in our DFT code (100 atoms): 16 s on one H200.", "HSE06 relaxation in our DFT code, 18 runs (100 atoms): 14 to 45 s each on one H100.", "HSE06 search for a lower electronic state in our DFT code, 7 runs (100 atoms): 31 to 40 s each on one H100.", "r²SCAN+rVV10 search for a lower electronic state in our DFT code, 6 runs (100 atoms): 166 to 361 s each on 16 vCPUs (AMD EPYC 9755, Intel Xeon 6975P-C).", "screened hybrid single point in our DFT code (100 atoms): 31 s on one H200.", "screened hybrid single point with a search for a lower electronic state in our DFT code, 5 runs (100 atoms): 47 to 105 s each on one H100.", "rev-vdW-DF2 single point in our DFT code (100 atoms): 28 s on 16 vCPUs (AMD EPYC).", "rev-vdW-DF2 relaxation with a search for a lower electronic state in our DFT code, 5 runs (100 atoms): 108 to 630 s each on 16 vCPUs (AMD EPYC 9755, Intel Xeon 6975P-C).", "r²SCAN+rVV10 spin–orbit single point in our DFT code (100 atoms): 14 s on one H100.", "r²SCAN+rVV10 spin–orbit single point with a search for a lower electronic state in our DFT code, 5 runs (100 atoms): 15 to 28 s each on one H100."]}